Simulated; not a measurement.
{"formula": "ScPSe4", "space_group": "C2/m", "property": "electric field gradients and quadrupole couplings", "method": {"name": "r²SCAN+rVV10", "program": "dft", "known_error": "In our tests on 74 crystals, 83 quadrupole couplings of various elements lay typically 10% from the measured ones, and within 25% four times in five, though small ones can be far off."}, "notes": ["The gradients are for atoms at rest. Vzz is the tensor's principal value of largest size. A coupling is the size of eQVzz/h, for the isotope's tabulated quadrupole moment Q (Stone, IAEA, INDC(NDS)-0833, 2021). A site's number counts its element's sites in the structure's order."], "caution": "The crystal's structure or ground state is in some doubt; see the notes after the results.", "values": {"sites": {"Sc": {"Vzz_1e21_V_per_m2": -2.76, "asymmetry": 0.02, "Vzz_axis": "towards a neighbouring Se", "isotope": "45Sc", "quadrupole_coupling_size_MHz": 14.7, "highest_NQR_line_MHz": 3.15}, "P": {"Vzz_1e21_V_per_m2": 2.31, "asymmetry": 0.45}, "Se1": {"Vzz_1e21_V_per_m2": 41.5, "asymmetry": 0.06}, "Se2": {"Vzz_1e21_V_per_m2": 42.2, "asymmetry": 0.05}, "Se3": {"Vzz_1e21_V_per_m2": 45.9, "asymmetry": 0.08}}}, "structure": {"cell": {"a": 11.754, "b": 7.956, "c": 6.62, "beta": 91.26}, "sites": [["Sc", "4g", 0, 0.2467, 0], ["P", "4i", 0.1996, 0, 0.8262], ["Se", "4i", 0.1424, 0, 0.1448], ["Se", "4i", 0.3922, 0, 0.785], ["Se", "8j", 0.1308, 0.2254, 0.6799]], "relaxed_in": "r²SCAN+rVV10", "starting_structure": "a calculated one from the Open Quantum Materials Database"}, "ground_state": {"method": "r²SCAN+rVV10", "program": "dft", "energy_above_hull_meV_per_atom": 0, "magnetic_order": "none"}, "notes_on_the_results": {"notes": ["The remaining notes are on the crystal's structure and ground state.", "At its size, the gap in r²SCAN+rVV10 is typically 20 to 40% too narrow, by our tests, and can be under half the real one."]}, "run_times": {"this_property": ["r²SCAN+rVV10 single point with electric field gradients (12 atoms, 144 k-points): 12 s on 16 vCPUs (AMD EPYC)."]}}